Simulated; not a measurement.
{"formula": "BaThAs2", "space_group": "R-3m", "property": "effective masses", "method": {"name": "r²SCAN+rVV10 without spin–orbit coupling or phonons, as the bare bands' conductivity masses, averaged over each edge's carriers at 300 K", "program": "The DFT code and BoltzTraP2 26.3.1", "known_error": "We have no test on the bands of thorium, whose masses depend strongly on the functional."}, "notes": ["A carrier's mass is the harmonic mean over directions.", "The distance to the next band is the least at one k-point, among the states within 0.1 eV of the edge.", "Spin–orbit coupling splits a degenerate valence top, and can make the holes' density-of-states mass lighter.", "In reality an actinide's 5f bands are much changed by spin–orbit coupling and by correlation, which are left out, so the figures for any edge that is made of them are only a rough guide.", "Coordinates of k are in the reciprocal axes of the conventional cell.", "The remaining notes are on the crystal's structure and ground state.", "With spin–orbit coupling a gap in r²SCAN+rVV10 is usually too narrow, so it needn't be nearer the real one than the gap without."], "caution": "The crystal's structure or ground state is in some doubt; see the notes after the results.", "values": {"electron_mass_mₑ": 0.28, "electron_density_of_states_mass_mₑ": 0.78, "effective_density_of_conduction_states_at_300_K_per_cm3": 1.7e+19, "conduction_bottom_at": "zone-boundary point k = (0, 0.5, 1)", "distance_to_the_next_conduction_band_eV": 1.94, "hole_mass_mₑ": 0.55, "hole_masses_by_direction_mₑ": {"in the ab plane": 0.47, "along c": 0.82}, "hole_density_of_states_mass_mₑ": 0.96, "effective_density_of_valence_states_at_300_K_per_cm3": 2.4e+19, "valence_top_at": "Γ", "distance_to_the_next_valence_band_eV": 0.0}, "structure": {"cell": {"a": 4.411, "c": 22.535}, "sites": [["Ba", "3a", 0, 0, 0], ["Th", "3b", 0, 0, 0.5], ["As", "6c", 0, 0, 0.2379]], "relaxed_in": "r²SCAN+rVV10", "starting_structure": "a calculated one from the Open Quantum Materials Database"}, "ground_state": {"method": "r²SCAN+rVV10", "program": "dft", "energy_above_hull_meV_per_atom": 0, "magnetic_order": "none"}, "notes_on_the_results": {"notes": ["Two bands meet at the valence top, to within 5 meV.", "The remaining notes are on the crystal's structure and ground state.", "At its size, the gap in r²SCAN+rVV10 is typically 20 to 40% too narrow, by our tests, and can be under half the real one."]}, "run_times": {"this_property": ["r²SCAN+rVV10 single point with band energies, 4 runs (4 atoms, 196 k-points): from 7 s (bands at 58 k-points) to 11 s (bands at 259 k-points) on 4 vCPUs, summing to 37 s.", "r²SCAN+rVV10 single point with band energies, 2 runs (4 atoms, 196 k-points, bands at 320 k-points): 5 s each on 16 vCPUs (AMD EPYC).", "BoltzTraP2, band interpolation and Boltzmann transport (4 atoms, 4 bands, 774 irreducible k-points): 41 s on 4 vCPUs (Intel Xeon).", "Together these used 7.9 vCPU-minutes."]}}